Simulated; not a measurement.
{"formula": "Sb2AsSe", "space_group": "Cm", "property": "plasma frequency and Fermi velocity", "method": {"name": "r²SCAN+rVV10", "program": "The DFT code and BoltzTraP2 26.3.1", "known_error": "In our tests on 28 metals, its plasma frequencies missed the measured ones by 13% in the median and were mostly too high, most of all in the magnets Fe and FeSn, at 1.7 and 2.6 times the measured."}, "notes": ["BoltzTraP2 interpolated the bands from 557 irreducible k-points. The sums over the Fermi surface are at 300 K, without spin–orbit coupling. The plasma frequency is Drude's, unscreened. All electrons are taken to have one mean free path λ, which isn't calculated. Correlations that make electrons heavier are left out."], "values": {"plasma_frequency_eV": 5.21, "rms_fermi_velocity_1e5_m_per_s": 9.41, "resistivity_times_mean_free_path_1e-16_ohm_m2": 18.4, "lowest_plasma_frequency_eV": 4.47, "highest_plasma_frequency_eV": 5.88, "resistivity_times_mean_free_path_along_best_axis_1e-16_ohm_m2": 15.3, "resistivity_times_mean_free_path_along_worst_axis_1e-16_ohm_m2": 22.0}, "structure": {"cell": {"a": 11.956, "b": 3.894, "c": 4.493, "beta": 94.84}, "sites": [["Sb", "2a", 0, 0, 0], ["Sb", "2a", 0.2555, 0, 0.3739], ["As", "2a", 0.4813, 0, 0.4033], ["Se", "2a", 0.7648, 0, 0.8702]], "relaxed_in": "r²SCAN+rVV10", "starting_structure": "a calculated one from the Alexandria database"}, "ground_state": {"method": "r²SCAN+rVV10", "program": "dft", "energy_above_hull_meV_per_atom": 118, "magnetic_order": "none"}, "notes_on_the_results": {"notes": ["The plasma frequency is 5.88 eV at 5° from c, 5.19 at 5° from the normal to the bc plane and 4.47 along b, with a root mean square of 5.21. On their own k-mesh, these sums have 0.31 states per eV and atom at the Fermi level.", "The resistivity times λ is 15.3 × 10⁻¹⁶ Ω m² at 11° from c, 19.2 at 11° from the normal to the bc plane and 22.0 along b, with a harmonic mean of 18.4."]}, "run_times": {"this_property": ["r²SCAN+rVV10 single point with band energies (4 atoms, 480 k-points, bands at 195 k-points): 31 s on 4 vCPUs (AMD EPYC).", "r²SCAN+rVV10 single point with band energies, 2 runs (4 atoms, 480 k-points): 11 s (bands at 320 k-points) and 18 s (bands at 557 k-points) on 16 vCPUs (AMD EPYC).", "BoltzTraP2, band interpolation and Boltzmann transport, 2 runs (4 atoms, 4 bands): 7 s (195 irreducible k-points) and 8 s (557 irreducible k-points) on 4 vCPUs (AMD EPYC).", "Together these used 11 vCPU-minutes."]}}